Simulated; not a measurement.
{"formula": "VS2Br2", "space_group": "C2/m", "property": "magnetic ground state among collinear orders", "method": {"name": "r²SCAN+rVV10", "program": "dft", "known_error": "On insulators without a U in our tests, it told rightly whether a magnet has a net moment or is an antiferromagnet in 124 of 135, missed measured ordered moments by 0.4 μB on average, and gave an order to 9 of 22 that really have none. Its competing phases and elements may have used any of our builds. Put on one zero, their energies agreed within 0.13 meV per atom in nine of ten, but about one magnetic run in fifty ended in another state."}, "notes": ["The moments are spins alone, and a site's is that within a sphere whose radius is about 0.4 of its atom's shortest bond.", "Without a U, the gap in r²SCAN+rVV10 of a compound with moments on an open d shell can be several times too narrow."], "caution": "Some of these results are doubtful; see the notes after them.", "structure": {"cell": {"a": 6.467, "b": 11.275, "c": 6.796, "beta": 110.41}, "sites": [["V", "4g", 0, 0.1334, 0], ["S", "4i", 0.1255, 0, 0.2979], ["S", "4i", 0.3084, 0, 0.1161], ["Br", "8j", 0.2328, 0.2072, 0.7654]], "relaxed_in": "r²SCAN+rVV10", "starting_structure": "a calculated one from the Alexandria database"}, "values": {"magnetic_order": "antiferromagnetic", "kind_of_order_is_decided_in_this_method": true, "net_moment_μB_per_formula_unit": 0.0, "site_moments_μB": {"V": [1.07, -1.07]}, "list_of_orders": [{"order": "the ground state's order (spins opposed in all of the V–V pairs at 3.01 Å, all at 4.17 Å and all at 6.80 Å)", "energy_meV_per_magnetic_atom": -116}, {"order": "spins opposed in all of the V–V pairs at 3.01 Å, none at 4.17 Å and all at 6.80 Å", "energy_meV_per_magnetic_atom": -116}, {"order": "spins opposed in all of the V–V pairs at 3.01 Å, all at 4.17 Å and none at 6.80 Å", "energy_meV_per_magnetic_atom": -116}, {"order": "spins opposed in all of the V–V pairs at 3.01 Å, half at 4.17 Å and none at 6.80 Å", "energy_meV_per_magnetic_atom": -115}, {"order": "parallel spins", "energy_meV_per_magnetic_atom": 0}]}, "ground_state": {"method": "r²SCAN+rVV10", "program": "dft", "energy_above_hull_meV_per_atom": 27}, "notes_on_the_results": {"notes": ["By their coarse meshes of k-points, the list's energies can be several meV off.", "Spins are opposed in all of the V–V pairs at 3.01 Å and in all at 4.17 Å.", "This is the lowest state found from 24 collinear starts. The list's distances and energies, per V, are from rougher runs with fewer k-points, on one structure close to the final one. With the two compared states relaxed and with the full k-points, this state lies 65 meV per V below parallel spins. The list leaves out further states, from −1.1 up."]}}